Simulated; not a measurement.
{"formula": "CoBr2·2H2O", "space_group": "C2/m", "property": "infrared spectrum", "method": {"name": "r²SCAN+U+rVV10 (U = 2.3 eV on Co), from the harmonic vibrations at Γ and the Born charges, with those charges from Berry phases, and with the electronic permittivity in PBEsol+U (U = 3.32 eV on Co)", "program": "dft", "known_error": "In our tests of r²SCAN on 200 measured infrared and Raman lines of 41 crystals, half of the frequencies were within 1.6% and nine in ten within 7%, soft ones worst, but no intensity was compared with a measurement; none of those tests was on a magnet."}, "notes": ["By symmetry, the optical modes are 6Ag + 6Bg, seen in Raman spectra alone; and 5Au + 7Bu, seen in infrared spectra alone.", "Only a few kinds of bond are examined in naming a mode's motion, so it may also stretch others.", "The lines are at their harmonic, transverse frequencies. Stability away from Γ wasn't calculated. Intensities are areas, averaged over directions and for a mole of the formula as it's written. A relative one has the largest as 100, and is null where symmetry forbids the line. Brackets give the direction of the field that is absorbed. Only the main shares of the kinetic energy are given.", "Harmonic stretches of bonds to H lie several per cent above the real ones.", "The remaining notes are on the crystal's structure and ground state.", "In our tests on oxides, the gap in r²SCAN with a U missed measured ones by 0.5 eV on average, and was about as often too wide as too narrow.", "r²SCAN+U+rVV10 can choose the wrong magnetic order, or give one to a crystal that really has none."], "caution": "Some of these results are doubtful; see the notes after them.", "values": {"infrared_active_lines": 12, "strongest_line_cm-1": 3576, "its_intensity_km_per_mol": 3553, "total_intensity_km_per_mol": 7577, "highest_polar_longitudinal_frequency_cm-1": 3631, "lines": [{"frequency_cm-1": 5, "symmetry": "Bg", "relative_intensity": null, "raman_active": true, "kinetic_energy": "Br 68%, O 30%"}, {"frequency_cm-1": 91, "symmetry": "Ag", "relative_intensity": null, "raman_active": true, "kinetic_energy": "Br 100%"}, {"frequency_cm-1": 107, "symmetry": "Bu (⊥ b)", "relative_intensity": 6, "raman_active": false, "kinetic_energy": "O 55%, Co 44%"}, {"frequency_cm-1": 130, "symmetry": "Ag", "relative_intensity": null, "raman_active": true, "kinetic_energy": "Br 97%"}, {"frequency_cm-1": 132, "symmetry": "Bg", "relative_intensity": null, "raman_active": true, "kinetic_energy": "O 83%, Br 16%", "motion": "shifts H₂O groups"}, {"frequency_cm-1": 145, "symmetry": "Au (∥ b)", "relative_intensity": 2, "raman_active": false, "kinetic_energy": "Co 49%, Br 37%"}, {"frequency_cm-1": 148, "symmetry": "Bu (⊥ b)", "relative_intensity": 0, "raman_active": false, "kinetic_energy": "Br 34%, O 33%, Co 32%"}, {"frequency_cm-1": 180, "symmetry": "Bu (⊥ b)", "relative_intensity": 4, "raman_active": false, "kinetic_energy": "Co 66%, Br 25%"}, {"frequency_cm-1": 194, "symmetry": "Bg", "relative_intensity": null, "raman_active": true, "kinetic_energy": "O 67%, H 17%, Br 15%", "motion": "shifts H₂O groups"}, {"frequency_cm-1": 204, "symmetry": "Bu (⊥ b)", "relative_intensity": 3, "raman_active": false, "kinetic_energy": "O 64%, H 21%", "motion": "shifts H₂O groups"}, {"frequency_cm-1": 269, "symmetry": "Bu (⊥ b)", "relative_intensity": 12, "raman_active": false, "kinetic_energy": "H 88%", "motion": "turns H₂O groups"}, {"frequency_cm-1": 333, "symmetry": "Bg", "relative_intensity": null, "raman_active": true, "kinetic_energy": "H 98%", "motion": "turns H₂O groups"}, {"frequency_cm-1": 371, "symmetry": "Ag", "relative_intensity": null, "raman_active": true, "kinetic_energy": "O 86%", "motion": "shifts H₂O groups"}, {"frequency_cm-1": 392, "symmetry": "Au (∥ b)", "relative_intensity": 0, "raman_active": false, "kinetic_energy": "H 44%, O 40%, Co 15%", "motion": "stretches Co–O"}, {"frequency_cm-1": 487, "symmetry": "Au (∥ b)", "relative_intensity": 0, "raman_active": false, "kinetic_energy": "H 64%, O 23%", "motion": "turns H₂O groups"}, {"frequency_cm-1": 507, "symmetry": "Ag", "relative_intensity": null, "raman_active": true, "kinetic_energy": "H 100%", "motion": "turns H₂O groups"}, {"frequency_cm-1": 630, "symmetry": "Bg", "relative_intensity": null, "raman_active": true, "kinetic_energy": "H 90%", "motion": "turns H₂O groups"}, {"frequency_cm-1": 640, "symmetry": "Bu (⊥ b)", "relative_intensity": 2, "raman_active": false, "kinetic_energy": "H 85%", "motion": "turns H₂O groups"}, {"frequency_cm-1": 1599, "symmetry": "Au (∥ b)", "relative_intensity": 12, "raman_active": false, "kinetic_energy": "H 92%", "motion": "bends H₂O groups"}, {"frequency_cm-1": 1623, "symmetry": "Ag", "relative_intensity": null, "raman_active": true, "kinetic_energy": "H 92%", "motion": "bends H₂O groups"}, {"frequency_cm-1": 3500, "symmetry": "Au (∥ b)", "relative_intensity": 71, "raman_active": false, "kinetic_energy": "H 96%", "motion": "stretches O–H symmetrically"}, {"frequency_cm-1": 3503, "symmetry": "Ag", "relative_intensity": null, "raman_active": true, "kinetic_energy": "H 96%", "motion": "stretches O–H symmetrically"}, {"frequency_cm-1": 3554, "symmetry": "Bg", "relative_intensity": null, "raman_active": true, "kinetic_energy": "H 92%", "motion": "stretches O–H antisymmetrically"}, {"frequency_cm-1": 3576, "symmetry": "Bu (⊥ b)", "relative_intensity": 100, "raman_active": false, "kinetic_energy": "H 92%", "motion": "stretches O–H antisymmetrically"}]}, "structure": {"cell": {"a": 7.631, "b": 8.68, "c": 3.707, "beta": 97.96}, "sites": [["Co", "2a", 0, 0, 0], ["O", "4g", 0, 0.2327, 0], ["H", "8j", 0.0865, 0.2986, 0.1436], ["Br", "4i", 0.245, 0, 0.5651]], "relaxed_in": "r²SCAN+U+rVV10 (U = 2.3 eV on Co)", "starting_structure": "a calculated one from the Materials Project"}, "ground_state": {"method": "r²SCAN+U+rVV10", "program": "dft", "energy_above_hull_meV_per_atom": 2, "magnetic_order": "antiferromagnetic"}, "notes_on_the_results": {"notes": ["Those differ slightly, which adds to the error of any difference between the runs, and can by itself fail a check.", "HSE06 gave no electronic permittivity. The response to a field didn't converge with the k-points of our usual mesh, and no finer one was run. So PBEsol stood in for HSE06, with a U of 3.32 eV on Co. In our tests PBEsol+U's value was 8 to 34% above HSE06's in seven magnets, and 81% in one with a narrow gap, so it doesn't compare well with another crystal's in HSE06.", "The Born charges, as means over directions and each element's atoms, are 2.15 for Co, −1.25 for O, 0.63 for H and −1.08 for Br. A line's dipole needn't follow from the mean Born charges, since their principal values run from −1.58 to −0.86 for O, from 0.28 to 1.22 for H and from −1.36 to −0.78 for Br.", "The lowest vibration at Γ, at 5 cm⁻¹, is too near zero to tell whether the crystal would distort."]}, "run_times": {"this_property": ["r²SCAN+U+rVV10 finite-difference Γ-point phonons with their ground state (18 atoms, 72 k-points, spin-polarised): 1.7 h on 16 vCPUs (AMD EPYC).", "r²SCAN+U+rVV10 single point with Berry-phase polarisation, 16 runs (18 atoms, 128 k-points, spin-polarised): 11 to 53 s each on 16 vCPUs (AMD EPYC), summing to 9.8 min.", "HSE06 single point (18 atoms, 20 k-points, spin-polarised): 22 s on 16 vCPUs (AMD EPYC).", "HSE06 DFPT permittivity and Born charges with their ground state (18 atoms, 20 k-points, spin-polarised): 15 min on 32 vCPUs (AMD EPYC).", "PBEsol+U single point, 4 runs (18 atoms, spin-polarised): from 8 s (36 k-points, light settings) to 10 s (40 k-points) on 4 vCPUs (AMD EPYC), summing to 36 s.", "PBEsol+U single point (18 atoms, 168 k-points, spin-polarised): 10 s on 16 vCPUs (AMD EPYC).", "PBEsol+U search for the lowest filling of the orbitals, 2 runs (18 atoms, 12 k-points, spin-polarised, light settings): 5 to 20 s each on 4 vCPUs (AMD EPYC).", "PBEsol+U single point with band energies, 2 runs (18 atoms, 168 k-points, spin-polarised): 11 s (bands at 25 k-points) and 18 s (bands at 109 k-points) on 16 vCPUs (AMD EPYC).", "PBEsol+U DFPT permittivity and Born charges with their ground state (18 atoms, 20 k-points, spin-polarised): 36 s on 16 vCPUs (AMD EPYC).", "PBEsol+U DFPT permittivity and Born charges with their ground state (18 atoms, 72 k-points, further k-points of its own for the field's response, spin-polarised): 42 s on 16 vCPUs (AMD EPYC).", "Together these used 38 vCPU-hours."]}}